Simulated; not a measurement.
{"formula": "HgN2Br2", "space_group": "C2/m", "property": "band gap", "method": {"name": "HSE06, without phonons or spin–orbit coupling, but for the values that name the coupling", "program": "dft", "known_error": "In our tests on crystals of molecules or rare-gas atoms, HSE06's gap was 2 to 4.6 eV narrower than our G₀W₀'s and 3.8 narrower than one measured band gap, though 0.3 above one edge of absorption."}, "notes": ["The change that spin–orbit coupling makes to the gap is from HSE06 made self-consistent with it.", "Coordinates of k are in the reciprocal axes of the conventional cell."], "caution": "The crystal's structure or ground state is in some doubt; see the notes after the results.", "values": {"band_gap_eV": 4.03, "gap_type": "indirect", "valence_top_at": "zone-boundary point k = (0.5, 0.5, 0.5)", "conduction_bottom_at": "zone-boundary point k = (1, 0, 1)", "least_direct_gap_eV": 4.12, "least_direct_gap_at": "Γ", "band_gap_with_spin_orbit_eV": 3.98, "least_direct_gap_with_spin_orbit_eV": 4.06}, "structure": {"cell": {"a": 6.597, "b": 4.731, "c": 9.647, "beta": 65.93}, "sites": [["Hg", "2a", 0, 0, 0], ["N", "4i", 0.0685, 0, 0.5181], ["Br", "4i", 0.3968, 0, 0.8178]], "relaxed_in": "r²SCAN+rVV10", "starting_structure": "a calculated one from the Alexandria database"}, "ground_state": {"method": "r²SCAN+rVV10", "program": "dft", "energy_above_hull_meV_per_atom": 10, "band_gap_eV": 3.17, "band_gap_with_spin_orbit_eV": 3.13, "magnetic_order": "none"}, "notes_on_the_results": {"notes": ["The remaining notes are on the crystal's structure and ground state.", "The crystal's relaxation moved far from the starting structure."]}, "run_times": {"this_property": ["HSE06 single point with band energies, 2 runs (5 atoms): 10 s (42 k-points, bands at 5 k-points) and 10 s (30 k-points, bands at 2 k-points) on 16 vCPUs (Intel Xeon).", "HSE06+SOC single point with band energies (5 atoms, 30 k-points, bands at 2 k-points): 41 s on 16 vCPUs (Intel Xeon).", "Together these used 16 vCPU-minutes."]}}